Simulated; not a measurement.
{"formula": "C5H12ClN", "space_group": "P2_1/c", "property": "relaxed structure and formation energy", "method": {"name": "r²SCAN+rVV10", "program": "dft", "known_error": "On molecular and organic crystals with hydrogen in our tests, none with a Hubbard U, it put 14 formation energies 0.1 eV per atom below their measured enthalpies, and made volumes 5% too small, on average. Its competing phases and elements may have used any of our builds. Put on one zero, their energies agreed within 0.13 meV per atom in nine of ten, but about one magnetic run in fifty ended in another state."}, "notes": ["The hull is built from a list of measured and predicted phases of these elements, in the same method. Most of those were relaxed by a learned potential and then loosely by DFT, which in a few left the potential's cell as it was.", "The formation energy leaves out zero-point energy, which matters with so much hydrogen.", "The cohesive energy is relative to free atoms, and not to free molecules.", "An organic compound can lie far above the hull and still keep, since its bonds change only over high barriers.", "The groups are judged by their atoms' distances, and leave out bonds to metals.", "A label such as C1 counts that element's sites, in the structure's order.", "The formation energy is relative to graphite, H₂ molecules, N₂ molecules and Cl₂ molecules.", "Our list of phases has no other structure of this formula, so none was compared.", "In a crystal of molecules, the gap in r²SCAN+rVV10 was typically 35 to 45% narrower than by G₀W₀ in our tests."], "values": {"formation_energy_eV_per_atom": -0.214, "energy_above_hull_meV_per_atom": 145, "cohesive_energy_eV_per_atom": 4.04, "band_gap_eV": 3.81, "gap_is_direct": false, "least_direct_gap_eV": 3.83, "density_g_per_cm3": 1.22, "volume_Å3_per_atom": 8.74, "magnetic_order": "none", "covalent_groups_of_non_metals_per_formula_unit": {"C5H12N": 1}, "dimensions_of_bonding": 0, "is_polar": false, "nearest_neighbours_Å": {"C–H": 1.08, "C–N": 1.28, "H–Cl": 2.46}, "neighbours": {"C1 and C3": "2 H at 1.09 Å (108 to 109° apart), 1 N at 1.47 Å and 1 C at 1.52 Å (N–C–C 111°)", "C2": "2 H at 1.08 and 1.09 Å (122° apart) and 1 N at 1.28 Å", "C4 and C5": "3 H at 1.09 Å and 1 C at 1.52 Å", "H1, H2, H3, H4, H5, H6, H7, H8, H9, H10, H11 and H12": "1 C at 1.08 to 1.09 Å", "N": "3 C (1 at 1.28 and 2 at 1.47 Å)", "Cl": "2 H at 2.46 and 2.52 Å (139° apart)"}, "lowest_mixture_of_other_formulas": [{"formula": "CH4", "space_group": "I-43m", "share_of_atoms": 0.526, "formation_energy_eV_per_atom": -0.258, "structure_is_from": "the Materials Project"}, {"formula": "NH4Cl", "space_group": "P-43m", "share_of_atoms": 0.316, "formation_energy_eV_per_atom": -0.706, "structure_is_from": "the Materials Project"}, {"formula": "C", "share_of_atoms": 0.158}], "energy_above_that_mixture_meV_per_atom": 145}, "measured": ["Measured at 173 K: a = 6.602 Å, b = 15.743 Å, c = 8.194 Å and β = 124.74° (Boeré, Acta Crystallographica E, 2007; COD 2214833). The relaxed volume is 5.0% smaller. In the measured cell, the relaxed fractional coordinates put every atom but H within 0.11 Å of its measured place, and every H within 0.23 Å. A measured place of H is often rough, above all where it was found with X-rays, which hardly see H and put it too near the atom that it is bonded to.", "Measured: volume 9.21 Å³/atom (173 K, diffraction).", "Measured: volume 9.64 Å³/atom (291 K, diffraction)."], "structure": {"cell": {"a": 6.555, "b": 15.206, "c": 8.069, "beta": 124.29}, "sites": [["C", "4e", 0.1261, 0.1517, 0.3138], ["C", "4e", 0.2375, 0.5779, 0.4498], ["C", "4e", 0.2459, 0.6322, 0.1735], ["C", "4e", 0.3063, 0.0896, 0.4809], ["C", "4e", 0.3401, 0.7256, 0.1957], ["H", "4e", 0.1086, 0.616, 0.0162], ["H", "4e", 0.1345, 0.2184, 0.3683], ["H", "4e", 0.145, 0.5718, 0.5263], ["H", "4e", 0.1615, 0.1551, 0.197], ["H", "4e", 0.1975, 0.7259, 0.6588], ["H", "4e", 0.2785, 0.0881, 0.6023], ["H", "4e", 0.283, 0.0233, 0.421], ["H", "4e", 0.3978, 0.5853, 0.2352], ["H", "4e", 0.3994, 0.7356, 0.095], ["H", "4e", 0.4288, 0.5595, 0.5198], ["H", "4e", 0.4987, 0.7364, 0.349], ["H", "4e", 0.4954, 0.1111, 0.5436], ["N", "4e", 0.1292, 0.6202, 0.2833], ["Cl", "4e", 0.1386, 0.0976, 0.8701]], "relaxed_in": "r²SCAN+rVV10", "before_relaxation": {"source": "a measured one from the Crystallography Open Database", "space_group": "P2_1/c", "cell": {"a": 6.602, "b": 15.743, "c": 8.194, "beta": 124.74}, "sites": [["C", "4e", 0.1345, 0.149, 0.3126], ["C", "4e", 0.2364, 0.5827, 0.4533], ["C", "4e", 0.241, 0.6321, 0.178], ["C", "4e", 0.3088, 0.0906, 0.483], ["C", "4e", 0.3232, 0.7231, 0.1937], ["H", "4e", 0.1251, 0.6142, 0.0451], ["H", "4e", 0.1437, 0.2068, 0.358], ["H", "4e", 0.1552, 0.5758, 0.5177], ["H", "4e", 0.1667, 0.1488, 0.21], ["H", "4e", 0.195, 0.7394, 0.654], ["H", "4e", 0.284, 0.0944, 0.59], ["H", "4e", 0.288, 0.0315, 0.437], ["H", "4e", 0.3811, 0.5943, 0.2391], ["H", "4e", 0.384, 0.7299, 0.11], ["H", "4e", 0.4044, 0.5658, 0.5135], ["H", "4e", 0.462, 0.7328, 0.339], ["H", "4e", 0.483, 0.1072, 0.538], ["N", "4e", 0.1237, 0.6201, 0.2858], ["Cl", "4e", 0.1352, 0.1016, 0.8645]]}}, "notes_on_the_results": {"notes": ["DFT reaches this structure both by itself and after a learned potential has taken the relaxation's first steps. No distortion of lower symmetry was looked for, except any that an order of spins or orbitals brings, so the crystal may be unstable against one.", "Its volume ends 5% smaller than in the measured structure from which it began. The calculation leaves out thermal and zero-point expansion.", "The strongest bonds, judged by their lengths, form separate C₅H₁₂N groups and single Cl atoms, and the shortest contact between those is H–H at 2.14 Å. That joins two of one kind of part, and not parts of different kinds. Between atoms other than H it is C–Cl at 2.74 Å.", "The relaxed crystal is itself among the listed phases, and the Materials Project or the COD lists a sample in its space group.", "No moments survive from a start with parallel spins.", "The band gap is indirect, from the zone-boundary point k = (0.5, 0, −0.5) to Γ. The least direct gap lies at a point near k = (0.47, 0, −0.4). Here k is in the reciprocal axes of the conventional cell."]}, "run_times": {"relaxation_and_ground_state": ["The learned potential PET-MAD, first guess at the structure, which DFT may not use (76 atoms): 37 s on 4 vCPUs (Intel Xeon).", "r²SCAN+rVV10 single point, 2 runs (76 atoms, 16 k-points, spin-polarised): 15 to 19 s each on 16 vCPUs (AMD EPYC).", "r²SCAN+rVV10 relaxation, 4 runs (76 atoms): from 17 s (8 k-points, 10 steps) to 36 s (16 k-points, 12 steps) on 16 vCPUs (AMD EPYC), summing to 91 s.", "r²SCAN+rVV10 single point with band energies, 3 runs (76 atoms, 16 k-points): from 12 s (bands at 49 k-points) to 15 s (bands at 31 k-points) on 16 vCPUs (AMD EPYC), summing to 41 s.", "Together these used 47 vCPU-minutes."]}}